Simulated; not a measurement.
{"formula": "Rb2(N3)I", "space_group": "P4/mbm", "property": "Seebeck coefficient against doping and temperature", "of": {"carriers": "holes"}, "method": {"name": "Boltzmann equation at a constant relaxation time, on r²SCAN's bands with spin–orbit coupling and without rVV10", "program": "The DFT code and BoltzTraP2 26.3.1", "known_error": "In our only tests with gaps over 1 eV in r²SCAN, on three oxides and TiCoSb, whose gaps reach 2.2 eV, it fell short of all 14 measured coefficients, typically by a third."}, "notes": ["BoltzTraP2 interpolated the bands from 142 k-points that symmetry leaves distinct, and misses further points near the edges by about 1 meV.", "Each mass is that of one parabolic band with as many holes and the same conductivity or Seebeck coefficient.", "While one sign of carrier conducts, the coefficient depends on how the relaxation time changes with energy, and not on its length. The second set of values has scattering in proportion to the density of states, which in doped crystals missed measurements by more, nearly always falling short, and sometimes had the wrong sign.", "Doping only moves the Fermi level in the static crystal's bands, which is crude at 10²¹ per cm³. Phonon drag and polarons are left out, and whether the crystal can be so doped or so heated isn't calculated.", "The remaining notes are on the crystal's structure and ground state.", "r²SCAN makes azides too stable beside N₂. So an azide can seem stable though the real one would release energy by giving off N₂.", "The gap in r²SCAN+rVV10 is typically 20 to 30% too narrow, by our tests.", "With spin–orbit coupling a gap in r²SCAN+rVV10 is usually too narrow, so it needn't be nearer the real one than the gap without."], "caution": "Some of these results are doubtful; see the notes after them.", "values": {"net_doping_per_cm3": [1e+18, 1e+19, 1e+20, 1e+21], "seebeck_coefficient_microvolt_per_K": {"300 K": [669, 472, 285, 141], "600 K": [772, 574, 376, 184], "900 K": [801, 603, 404, 205]}, "seebeck_coefficient_with_scattering_by_density_of_states_microvolt_per_K": {"300 K": [573, 376, 186, 80], "600 K": [703, 505, 310, 146], "900 K": [761, 563, 366, 178]}, "seebeck_coefficient_by_axis_microvolt_per_K": {"a": {"300 K": [669, 472, 285, 142], "600 K": [772, 574, 376, 184], "900 K": [801, 602, 404, 204]}, "c": {"300 K": [706, 510, 321, 112], "600 K": [778, 580, 381, 187], "900 K": [840, 642, 444, 253]}}, "conductivity_over_relaxation_time_1e18_per_ohm_m_s": {"300 K": [0.016, 0.16, 1.6, 14], "600 K": [0.014, 0.14, 1.4, 13], "900 K": [0.012, 0.12, 1.2, 11]}, "conductivity_over_relaxation_time_by_axis_1e18_per_ohm_m_s": {"a": {"300 K": [0.024, 0.24, 2.3, 21], "600 K": [0.02, 0.2, 2.0, 19], "900 K": [0.017, 0.17, 1.7, 16]}, "c": {"300 K": [0.00037, 0.0037, 0.038, 0.43], "600 K": [0.00035, 0.0035, 0.035, 0.33], "900 K": [0.00033, 0.0033, 0.033, 0.32]}}, "fermi_level_below_the_valence_band_top_eV": {"300 K": [-0.13, -0.07, -0.01, 0.08], "600 K": [-0.33, -0.21, -0.09, 0.05], "900 K": [-0.55, -0.37, -0.19, 0.0]}, "conductivity_mass_in_electron_masses": {"300 K": [1.8, 1.8, 1.8, 2.0], "600 K": [2.1, 2.1, 2.1, 2.2], "900 K": [2.4, 2.4, 2.4, 2.6]}, "seebeck_mass_in_electron_masses": {"300 K": [3.9, 3.9, 4.2, 5.6], "600 K": [4.3, 4.3, 4.3, 4.2], "900 K": [3.6, 3.6, 3.6, 3.3]}, "highest_power_factor_over_relaxation_time_1e10_W_per_m_K2_s": {"300 K": 29, "600 K": 44, "900 K": 46}, "doping_at_that_power_factor_per_cm3": {"300 K": 1e+21, "600 K": 1e+21, "900 K": 1e+21}, "seebeck_coefficient_at_that_power_factor_microvolt_per_K": {"300 K": 141, "600 K": 184, "900 K": 205}, "gap_of_these_bands_eV": 4.62}, "structure": {"cell": {"a": 6.218, "c": 7.924}, "sites": [["Rb", "4e", 0, 0, 0.2631], ["N", "2c", 0, 0.5, 0.5], ["N", "4h", 0.1339, 0.6339, 0.5], ["I", "2d", 0, 0.5, 0]], "relaxed_in": "r²SCAN+rVV10", "starting_structure": "a calculated one from the Materials Project"}, "ground_state": {"method": "r²SCAN+rVV10", "program": "dft", "energy_above_hull_meV_per_atom": 0, "magnetic_order": "none"}, "notes_on_the_results": {"notes": ["The bands have a gap of 4.62 eV, against a gap of 4.78 eV without spin–orbit coupling.", "Within 0.3 eV of their top, the valence bands have maxima at Z (one valley), at A (one valley, shared by 2 bands, 0.06 eV lower) and at Z (one valley, 0.17 eV lower). Valleys with a barrier of under 15 meV between them count as one.", "The values without an axis are for grains of all orientations side by side. It can conduct under 5% as well along c as it does at best, so the coefficient there is of little use.", "The highest power factor is sought among the dopings of 10¹⁷ to 10²¹ per cm³ that give the coefficient the carriers' own sign, and leave the Fermi level within 0.5 eV of the gap. At 300, 600 and 900 K it is still rising at one of those limits."]}, "run_times": {"this_property": ["r²SCAN single point, 2 runs (12 atoms): 7 s (36 k-points) and 10 s (150 k-points) on 4 vCPUs (AMD EPYC).", "r²SCAN single point with band energies, 2 runs (12 atoms, 36 k-points): 10 s (bands at 21 k-points) and 13 s (bands at 43 k-points) on 4 vCPUs (AMD EPYC).", "r²SCAN+SOC single point with band energies, 3 runs (12 atoms, 36 k-points): from 13 s (bands at 24 k-points) to 33 s (bands at 95 k-points) on 16 vCPUs (AMD EPYC), summing to 63 s.", "BoltzTraP2, band interpolation and Boltzmann transport (12 atoms, 16 bands, 142 irreducible k-points): 6 s on 4 vCPUs (AMD EPYC).", "BoltzTraP2, band interpolation and search for valleys (12 atoms, 16 bands, 142 irreducible k-points): 3 s on 4 vCPUs (AMD EPYC).", "Together these used 20 vCPU-minutes."]}}